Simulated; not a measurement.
{"material": "amorphous SiO₂/largely crystalline HfO₂ with an oxide layer of 75% Ti and 25% Be", "family": "dipole layers between amorphous silica and largely crystalline hafnia", "design": {"dopant": "Ti", "codopant": "Be", "share": 25}, "added_cations_1e14_per_cm2": {"Be": 1.81, "Ti": 5.44}, "method": "Learned potentials made this structure. NEP89 quenched the two films, and PET-MAD relaxed them, and then, with every mass set to 25 u, melted the middle of the stack at 5000 K, held it at 3200 K for 4.5 ps, cooled it to 1400 K in 9 ps and then to 100 K, and relaxed it. r²SCAN at 500 eV (PAW, Γ point, dipole correction) then relaxed it for up to 12 steps, towards 0.12 eV/Å. Atoms tagged 0 stayed where the potentials put them, and those tagged 2 moved as one body. The undoped stacks' and crystalline oxides' values were calculated beforehand in the DFT code, with the same PAW files. A threshold shift is the vacuum step of a blank, which is the same stack with a layer of HfO₂, less this stack's.", "check_against_measurements": "This method missed its check: for six elements, differences between mean shifts were 0.32 V off, where 0.25 was allowed and predicting no change gives 0.44. That supports a large change's direction, and not its size. The other quantities are unchecked. No measured shift was compared for Be. Measured with Ti alone, in other stacks: about +0.25 V for 1 nm of its oxide (Maeng et al., Applied Physics Letters 96, 082905, 2010).", "limits": "There is no silicon channel, gate metal or fixed charge, and the layer was put at the interface by hand. The potentials have no explicit long-range electrostatics. PET-MAD's energies favour large dipoles more than r²SCAN's do, so it probably exaggerates differences between layers. The slab's free faces can set its gap. The melt's height is fixed by an assumed volume for each oxide, which the added thickness mostly repeats.", "note": "This is one small glass. Its step scatters from glass to glass by 0.6 to 1.2 V, depending on the layer, so only the mean of many is a prediction. A state's shares are as the DFT code divides it among the atoms, and another division would give other shares.", "zero_of_the_shifts": "The blank only adds HfO₂ to HfO₂, which should shift nothing, yet its vacuum step lies 0.26 ± 0.05 V from that of the stack with no layer, for an unknown cause. So the zero of these shifts is unsure by about that much, and those from the blank were mostly more negative than the measured ones. This layer's mean shift is negative from the blank and positive from the stack with no layer, so the calculation doesn't show which way it moves a threshold.", "threshold_shift_of_all_cells_V": {"mean": -0.066, "standard_error": 0.066, "cells": 126, "mean_from_the_stack_with_no_layer": 0.199}, "r2SCAN": {"vacuum_step_hafnia_less_silica_eV": -0.711, "slab_gap_eV": 2.724, "highest_filled_state_shares": {"Si": 0.0, "O": 0.95, "Hf": 0.04, "Ti": 0.0, "Be": 0.0}, "lowest_empty_state_shares": {"Si": 0.01, "O": 0.2, "Hf": 0.02, "Ti": 0.76, "Be": 0.0}, "threshold_shift_V": -0.694, "largest_force_left_eV_per_angstrom": 0.082, "dopants": {"Be": {"effective_coordination_number": 2.9, "oxygen_bond_angstrom": 1.535, "share_of_its_oxygens_on_Si": 0.5, "share_of_its_oxygens_on_Hf": 0.5}, "Ti": {"effective_coordination_number": 4.04, "oxygen_bond_angstrom": 1.859, "share_of_its_oxygens_on_Si": 0.43, "share_of_its_oxygens_on_Hf": 0.57}}, "Si_O_Si_bridges": 39, "oxygens_on_one_Si": 18, "O_O_bonds": 0}, "structure_from_the_learned_potentials": {"cell_angstrom": [10.5, 10.5, 28.0], "elements": "Si O Si O O Si Si O Si O O O O Si O Si O O O O Si O Si O O Si Si Si O O O O Si O O Si O O O Si O O O Si O Si O O O O O O O Si Si O O O O O O O Si Si Si O Si O O Si O O O Hf O O O Hf Hf O Hf O O O O O O O O O O Hf O O O Hf O O O Hf O O O O O Hf O O O Hf O Hf O Hf Hf O Hf O O O O O Hf Hf O Hf Hf O O O Hf O Hf Hf O O Hf O O O Hf O Hf Hf Ti Be O Ti O O Ti O O Ti O Ti O Ti O O Be O O O O O", "tags": "0000110001101111111110100001111010101101010011010100110011100000000011001221112122121221222111111121221122212212212212111222111122122112212221111111111111111111111111", "positions_angstrom": [[4.75, 7.036, 8.384], [2.42, 5.132, 5.638], [0.911, 1.338, 5.903], [9.968, 1.146, 5.134], [8.105, 0.569, 11.902], [7.326, 5.657, 9.042], [4.015, 5.354, 6.015], [6.361, 6.863, 8.594], [9.177, 10.267, 5.567], [2.589, 7.607, 11.845], [5.469, 0.619, 11.731], [8.077, 5.046, 7.736], [3.102, 3.816, 12.853], [4.148, 0.733, 10.76], [6.365, 4.727, 9.939], [7.389, 7.137, 16.552], [2.531, 4.217, 10.285], [10.02, 7.997, 9.307], [4.538, 0.895, 9.199], [1.948, 8.791, 9.354], [1.48, 4.703, 9.131], [4.184, 5.686, 7.624], [3.019, 8.394, 10.491], [8.884, 2.545, 7.848], [4.571, 6.675, 5.227], [6.017, 2.934, 5.99], [1.333, 4.062, 6.231], [8.319, 1.4, 10.5], [5.368, 8.321, 11.985], [4.989, 5.66, 12.18], [3.438, 9.836, 11.002], [9.097, 10.41, 7.207], [2.393, 3.221, 11.549], [2.568, 8.235, 5.246], [3.037, 1.799, 11.207], [8.727, 3.839, 6.875], [6.636, 2.002, 13.836], [7.071, 1.122, 9.485], [7.56, 3.459, 5.786], [9.226, 7.543, 10.623], [10.188, 4.301, 6.238], [7.446, 4.994, 12.328], [1.618, 2.688, 5.397], [0.97, 7.788, 8.599], [1.565, 6.292, 8.778], [0.552, 2.389, 13.694], [4.386, 8.223, 7.323], [0.809, 2.992, 12.091], [6.209, 0.022, 7.242], [9.626, 0.854, 9.676], [0.701, 8.116, 7.064], [10.209, 9.089, 5.046], [0.057, 4.453, 9.821], [2.498, 4.496, 14.193], [6.171, 10.5, 5.612], [0.667, 1.459, 7.502], [8.494, 6.102, 10.15], [8.48, 2.93, 10.926], [4.109, 7.418, 9.788], [5.818, 1.536, 5.151], [7.659, 10.104, 5.036], [1.819, 3.884, 7.753], [4.148, 8.184, 5.701], [5.887, 1.155, 8.352], [1.2, 8.951, 5.76], [4.926, 4.071, 5.598], [9.696, 1.158, 8.092], [5.078, 9.391, 5.111], [6.926, 8.706, 16.76], [6.038, 4.605, 11.539], [1.77, 10.483, 5.772], [5.759, 2.565, 7.561], [1.784, 2.342, 17.326], [4.248, 2.448, 22.539], [0.248, 9.451, 20.951], [7.142, 4.651, 19.277], [10.388, 7.603, 14.728], [5.406, 9.252, 18.774], [6.914, 7.697, 21.436], [7.195, 4.153, 15.189], [4.251, 5.946, 22.538], [3.105, 0.698, 22.961], [4.433, 9.691, 16.949], [5.547, 7.696, 22.909], [8.603, 6.596, 17.526], [0.25, 5.95, 20.951], [5.499, 9.45, 20.952], [9.634, 3.921, 18.387], [0.295, 4.197, 22.906], [8.024, 2.447, 21.148], [8.027, 5.948, 21.146], [3.004, 3.928, 17.187], [6.706, 7.647, 19.382], [7.006, 9.621, 13.674], [9.451, 2.153, 13.727], [5.613, 5.971, 18.798], [9.721, 0.82, 18.493], [1.621, 0.694, 19.299], [8.355, 4.198, 22.959], [8.086, 0.176, 17.304], [5.496, 2.449, 20.952], [3.107, 7.698, 22.96], [9.157, 0.062, 15.236], [1.372, 7.716, 19.279], [0.245, 2.446, 20.948], [9.5, 2.446, 22.535], [3.104, 4.198, 22.964], [7.791, 6.871, 14.989], [5.546, 4.197, 22.908], [9.503, 9.447, 22.539], [6.94, 0.034, 18.914], [9.499, 5.946, 22.536], [0.298, 0.699, 22.908], [9.45, 4.509, 11.489], [1.663, 4.198, 21.435], [2.777, 9.449, 21.149], [0.241, 9.407, 15.527], [5.499, 5.947, 20.951], [9.678, 9.082, 17.292], [4.072, 7.409, 18.84], [1.188, 3.596, 14.614], [8.357, 0.7, 22.963], [4.25, 9.448, 22.538], [6.913, 0.698, 21.437], [1.639, 9.067, 13.91], [0.466, 9.582, 18.735], [6.278, 2.517, 15.974], [4.443, 2.324, 16.972], [2.774, 2.449, 21.15], [2.777, 5.947, 21.149], [3.189, 0.697, 17.632], [5.547, 0.699, 22.91], [1.663, 0.697, 21.434], [8.922, 5.517, 19.083], [7.719, 2.174, 17.152], [8.025, 9.448, 21.155], [1.665, 7.698, 21.434], [4.153, 0.254, 19.195], [8.356, 7.695, 22.962], [0.297, 7.699, 22.907], [6.912, 4.198, 21.434], [1.64, 4.224, 19.324], [5.322, 9.479, 15.16], [0.405, 2.503, 18.828], [4.25, 7.146, 12.848], [5.849, 1.952, 12.51], [8.048, 8.527, 11.057], [6.718, 9.491, 11.932], [5.507, 3.138, 11.717], [3.597, 4.373, 15.347], [8.082, 0.87, 13.889], [6.101, 6.228, 16.922], [9.682, 4.948, 13.445], [8.03, 5.276, 14.146], [4.718, 7.656, 14.466], [0.964, 7.398, 13.337], [4.035, 4.779, 18.651], [2.552, 6.262, 18.829], [1.329, 1.021, 14.027], [6.628, 0.524, 15.731], [2.456, 10.45, 13.932], [10.239, 7.059, 11.807], [3.909, 0.02, 14.336], [1.612, 9.889, 17.002], [2.101, 5.812, 17.22], [2.185, 6.062, 13.826]]}, "structure_after_r2SCAN": {"cell_angstrom": [10.5, 10.5, 28.0], "elements": "Si O Si O O Si Si O Si O O O O Si O Si O O O O Si O Si O O Si Si Si O O O O Si O O Si O O O Si O O O Si O Si O O O O O O O Si Si O O O O O O O Si Si Si O Si O O Si O O O Hf O O O Hf Hf O Hf O O O O O O O O O O Hf O O O Hf O O O Hf O O O O O Hf O O O Hf O Hf O Hf Hf O Hf O O O O O Hf Hf O Hf Hf O O O Hf O Hf Hf O O Hf O O O Hf O Hf Hf Ti Be O Ti O O Ti O O Ti O Ti O Ti O O Be O O O O O", "tags": "0000110001101111111110100001111010101101010011010100110011100000000011001221112122121221222111111121221122212212212212111222111122122112212221111111111111111111111111", "positions_angstrom": [[4.75, 7.036, 8.384], [2.42, 5.132, 5.638], [0.911, 1.338, 5.903], [9.968, 1.146, 5.134], [8.105, 0.479, 11.869], [7.307, 5.633, 9.028], [4.015, 5.354, 6.015], [6.361, 6.863, 8.594], [9.177, 10.267, 5.567], [2.564, 7.542, 11.806], [5.462, 0.536, 11.707], [8.077, 5.046, 7.736], [3.15, 3.693, 12.803], [4.14, 0.686, 10.737], [6.369, 4.656, 9.893], [7.417, 6.9, 16.5], [2.533, 4.264, 10.275], [10.028, 7.963, 9.32], [4.552, 0.801, 9.177], [1.949, 8.797, 9.343], [1.478, 4.714, 9.116], [4.184, 5.686, 7.624], [3.006, 8.382, 10.492], [8.884, 2.545, 7.848], [4.571, 6.675, 5.227], [6.017, 2.934, 5.99], [1.333, 4.062, 6.231], [8.324, 1.343, 10.493], [5.322, 8.244, 11.96], [4.959, 5.557, 12.054], [3.386, 9.82, 11.042], [9.097, 10.41, 7.207], [2.407, 3.197, 11.48], [2.568, 8.235, 5.246], [3.047, 1.804, 11.053], [8.727, 3.839, 6.875], [6.707, 1.806, 13.817], [7.073, 1.115, 9.474], [7.56, 3.459, 5.786], [9.22, 7.469, 10.61], [10.188, 4.301, 6.238], [7.447, 4.937, 12.296], [1.618, 2.688, 5.397], [0.97, 7.788, 8.599], [1.58, 6.3, 8.759], [0.637, 2.31, 13.576], [4.386, 8.223, 7.323], [0.814, 2.996, 11.998], [6.209, 0.022, 7.242], [9.633, 0.817, 9.666], [0.701, 8.116, 7.064], [10.209, 9.089, 5.046], [0.043, 4.45, 9.758], [2.572, 4.369, 14.155], [6.171, 10.5, 5.612], [0.667, 1.459, 7.502], [8.472, 6.058, 10.128], [8.502, 2.864, 10.929], [4.106, 7.428, 9.78], [5.818, 1.536, 5.151], [7.659, 10.104, 5.036], [1.819, 3.884, 7.753], [4.148, 8.184, 5.701], [5.887, 1.155, 8.352], [1.2, 8.951, 5.76], [4.926, 4.071, 5.598], [9.696, 1.158, 8.092], [5.078, 9.391, 5.111], [6.965, 8.47, 16.732], [6.061, 4.517, 11.498], [1.77, 10.483, 5.772], [5.759, 2.565, 7.561], [1.795, 2.009, 17.198], [4.312, 2.12, 22.434], [0.312, 9.124, 20.845], [7.181, 4.341, 19.157], [10.503, 7.217, 14.716], [5.455, 8.95, 18.684], [6.978, 7.37, 21.331], [7.22, 3.954, 15.166], [4.314, 5.619, 22.433], [3.169, 0.371, 22.856], [4.459, 9.388, 16.863], [5.611, 7.369, 22.803], [8.64, 6.289, 17.414], [0.314, 5.622, 20.845], [5.562, 9.123, 20.847], [9.707, 3.644, 18.327], [0.359, 3.87, 22.8], [8.088, 2.12, 21.042], [8.09, 5.621, 21.04], [3.01, 3.609, 17.114], [6.78, 7.334, 19.278], [7.047, 9.455, 13.612], [9.557, 1.942, 13.707], [5.658, 5.67, 18.707], [9.772, 0.518, 18.405], [1.678, 0.378, 19.198], [8.418, 3.87, 22.853], [8.112, -0.08, 17.257], [5.559, 2.122, 20.847], [3.17, 7.371, 22.855], [9.222, -0.229, 15.167], [1.428, 7.413, 19.176], [0.309, 2.119, 20.842], [9.564, 2.119, 22.43], [3.168, 3.871, 22.858], [7.828, 6.714, 14.927], [5.61, 3.869, 22.803], [9.566, 9.119, 22.434], [6.982, -0.233, 18.858], [9.563, 5.619, 22.43], [0.362, 0.371, 22.802], [9.463, 4.457, 11.45], [1.727, 3.871, 21.329], [2.84, 9.121, 21.043], [0.199, 9.009, 15.556], [5.562, 5.62, 20.846], [9.662, 8.75, 17.296], [4.13, 7.122, 18.766], [1.224, 3.513, 14.546], [8.42, 0.372, 22.858], [4.314, 9.121, 22.432], [6.977, 0.37, 21.332], [1.491, 8.964, 13.84], [0.508, 9.279, 18.678], [6.32, 2.281, 15.935], [4.46, 2.034, 16.889], [2.837, 2.121, 21.044], [2.841, 5.619, 21.043], [3.224, 0.384, 17.547], [5.61, 0.372, 22.804], [1.726, 0.37, 21.328], [8.945, 5.223, 18.986], [7.791, 1.926, 17.07], [8.089, 9.121, 21.049], [1.729, 7.37, 21.329], [4.21, -0.041, 19.1], [8.42, 7.368, 22.857], [0.361, 7.372, 22.801], [6.976, 3.87, 21.329], [1.739, 3.858, 19.19], [5.351, 9.243, 15.079], [0.45, 2.194, 18.725], [4.233, 7.0, 12.815], [5.93, 1.832, 12.485], [8.051, 8.461, 11.033], [6.687, 9.384, 11.889], [5.595, 3.037, 11.718], [3.654, 4.168, 15.307], [8.18, 0.689, 13.851], [6.115, 6.01, 16.836], [9.683, 4.747, 13.412], [8.041, 5.092, 14.127], [4.808, 7.388, 14.422], [1.009, 7.235, 13.266], [4.085, 4.491, 18.521], [2.606, 5.969, 18.719], [1.56, 1.03, 13.718], [6.635, 0.282, 15.696], [2.437, 10.291, 13.809], [10.21, 6.919, 11.791], [3.896, -0.309, 14.248], [1.621, 9.552, 16.919], [2.122, 5.517, 17.126], [2.323, 5.948, 13.739]]}, "run_times": ["melt and quench of 2 cells with the learned potential PET-MAD, 64 runs (166 atoms): 2,324 to 5,666 s each on 4 vCPUs (AMD EPYC, Intel Xeon).", "r²SCAN relaxation, 128 runs (166 atoms): 115 to 806 s each on 16 vCPUs (AMD EPYC, Intel Xeon).", "HSE06 single point, 4 runs (166 atoms): 637 to 804 s each on 16 vCPUs (AMD EPYC, Intel Xeon)."]}